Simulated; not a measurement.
{"formula": "Fe2Pd6Ga", "space_group": "Fmmm", "property": "magnetic moments under pressure", "method": {"name": "r²SCAN, from cells of slightly less and more volume with the shape and atoms relaxed, at 0 K", "program": "dft", "known_error": "In our tests of r²SCAN on three strongly magnetic metals, the net moment's fall with pressure was within 12% of the measured one in two of them, but three times too small in YFe₂, and in 29 crystals whose d ln m/d ln V was 1 or more, another meta-GGA found no magnetic order in half, and typically differed by a factor of two in the rest."}, "notes": ["The remaining notes are on the crystal's structure and ground state.", "r²SCAN puts the magnetic metals Cr, Fe and Co too low in energy beside many of their compounds, so one that has been made can seem unstable, most of all where that element is among its competing phases.", "r²SCAN can give a metal moments that are too large, or that the real one lacks, and can choose the wrong order."], "caution": "The crystal's structure or ground state is in some doubt; see the notes after the results.", "values": {"log_moment_slope_with_log_volume": 0.21, "hydrostatic_bulk_modulus_GPa": 170}, "structure": {"cell": {"a": 4.141, "b": 10.053, "c": 12.447}, "sites": [["Fe", "8i", 0, 0, 0.333], ["Pd", "8h", 0, 0.3472, 0], ["Pd", "16m", 0, 0.1529, 0.167], ["Ga", "4a", 0, 0, 0]], "relaxed_in": "r²SCAN", "starting_structure": "a calculated one from the Alexandria database"}, "ground_state": {"method": "r²SCAN", "program": "dft", "energy_above_hull_meV_per_atom": 25, "magnetic_order": "ferromagnetic", "kind_of_order_is_decided_in_this_method": false}, "notes_on_the_results": {"notes": ["With 2% less and more volume (steps of 0.02 in ln V), and the shape and atoms relaxed, in the same magnetic order, the pressure changes by +3.60 and −3.22 GPa, which is a bulk modulus of 170 GPa. Each 1% of volume changes a by 0.37%, b by 0.26% and c by 0.38%.", "The integral of the spin density's size, which is 0.96 μB per atom, changes by −0.43% when squeezed and by +0.43% when stretched, so d ln m/d ln V is 0.21. The net moment changes by −0.022 and +0.022 μB per formula unit.", "The remaining notes are on the crystal's structure and ground state.", "The magnetic order is undecided, since the lowest states are too close to rank with confidence."]}, "run_times": {"this_property": ["r²SCAN relaxation in a fixed cell, 8 runs (9 atoms, 768 k-points, spin-polarised): from 32 s (2 steps) to 63 s (3 steps) on 16 vCPUs, summing to 6.6 min."]}}